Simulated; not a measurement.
{"formula": "YbCrF6", "space_group": "R-3", "property": "a calculation that gave no result", "of": {"calculation": "magnetocrystalline anisotropy", "settings": {"functional": "r2SCAN", "self-consistent": true}}, "method": {"name": "magnetocrystalline anisotropy, for the crystal as relaxed in r²SCAN+U (U = 1 eV on Cr)", "program": "dft"}, "notes": ["The remaining notes are on the crystal's structure and ground state.", "r²SCAN binds trivalent Yb too weakly, by about 0.6 eV for each Yb atom beyond its usual error, and divalent YbCl₂ by 0.4, in our tests against measurement. It also puts Yb's filled 4f levels too high, which narrows the gap of a compound of divalent Yb or closes it.", "Beside the open 4f shell of trivalent Ce, Eu or Yb, the gap in r²SCAN+U usually opens at the 4f levels, and was 4 to 8 times too narrow in our tests on five oxides.", "r²SCAN+U can choose the wrong magnetic order, or give one to a crystal that really has none."], "caution": "The crystal's structure or ground state is in some doubt; see the notes after the results.", "structure": {"cell": {"a": 5.333, "c": 14.152}, "sites": [["Yb", "3a", 0, 0, 0], ["Cr", "3b", 0, 0, 0.5], ["F", "18f", 0.0222, 0.4011, 0.2451]], "relaxed_in": "r²SCAN+U (U = 1 eV on Cr)", "starting_structure": "a guess, made by putting other elements into another crystal's structure, and relaxing or resizing it with learned potentials"}, "ground_state": {"method": "r²SCAN+U", "program": "dft", "energy_above_hull_meV_per_atom": 26, "magnetic_order": "ferrimagnetic", "kind_of_order_is_decided_in_this_method": false}, "notes_on_the_results": {"notes": ["The anisotropy is not settled, since the spins' response to spin–orbit coupling comes out unstable. An unstable response may be the method's fault, or the calculated collinear order may be no minimum.", "The remaining notes are on the crystal's structure and ground state.", "The magnetic order is undecided, since the runs disagree on how the lowest states rank.", "In its magnetic order, a distortion strains the crystal by up to 1.1% and shifts atoms by up to 0.02 Å, which is averaged out in the structure that is given."]}, "run_times": {"this_calculation": ["r²SCAN single point with force-theorem magnetic anisotropy, stopped by an error, 3 runs (16 atoms, 64 k-points, spin-polarised): 5.4 to 9.9 min each on 16 vCPUs, summing to 24 min."]}}